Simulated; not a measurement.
{"formula": "TiBr2", "space_group": "P-3m1", "property": "lattice thermal conductivity", "of": {"temperature_K": 600}, "method": {"name": "the phonons' Boltzmann equation with three-phonon, four-phonon and isotope scattering but none by spins, and wave-like tunnelling between branches, on forces from r²SCAN+U+rVV10", "program": "The DFT code, phono3py 4.13 and FourPhonon 1.3, with our own scripts for the force constants", "known_error": "In our tests near 300 K, some in PBEsol, crystals that were too anharmonic for this method or had imaginary modes came out at 0.3 to 4 times the measured value."}, "notes": ["Wavevectors q are in the reciprocal axes of the conventional cell.", "The remaining notes are on the crystal's structure and ground state.", "In our tests on five chlorides and bromides, the gap in r²SCAN with a U was up to 1.5 eV too narrow.", "r²SCAN+U+rVV10 can choose the wrong magnetic order, or give one to a crystal that really has none."], "caution": "Some of these results are doubtful; see the notes after them.", "structure": {"cell": {"a": 3.894, "c": 6.214}, "sites": [["Ti", "1a", 0, 0, 0], ["Br", "2d", "1/3", "2/3", 0.2443]], "relaxed_in": "r²SCAN+U+rVV10 (U = 1.4 eV on Ti)", "starting_structure": "a calculated one from the Materials Project"}, "values": {"conductivity_W_per_m_K": null}, "ground_state": {"method": "r²SCAN+U+rVV10", "program": "dft", "energy_above_hull_meV_per_atom": 0, "magnetic_order": "antiferromagnetic"}, "notes_on_the_results": {"notes": ["The conductivity isn't settled, since in displacements as large as thermal motion's at 600 K the cubic forces are 30.9% of the harmonic ones, and we trust force constants of the lattice at rest only up to 30%. Its phonons' widths are on average 3.0% of their frequencies. The fitted force constants give no imaginary phonon.", "The solution itself came to 2.42 W/(m K), as a mean over directions. That and the figures below may be far off, and count as no values. In our tests, crystals that were too anharmonic mostly came out at 0.4 to 0.9 times their measured conductivities, but CuI at 4 times. The force constants were fitted to the forces in 92 randomly displaced supercells, with Born charges found by perturbation theory with PBEsol+U, on the crystal as relaxed in that, with a U of 4 eV on Ti.", "By direction, the solution came to 3.39 W/(m K) in the plane of a and b, and 0.50 along c. Across weak bonds the value is the least sure: in three layered crystals, other random supercells moved it by 11 to 24%, and the ratio of the best direction to the worst by up to 37%.", "The forces are those of the antiferromagnetic state that was calculated, at 0 K. Its spins or orbitals then have less symmetry than the crystal, so the fit averages the force constants over their domains, and misses the harmonic forces by 2.4%. Heat that the spins carry is left out, and so is their scattering of phonons. That scattering would lower the lattice's part, above all where the spins are disordered. In our test at 300 K, MnF₂, MnO and MnTe, and NiO and Fe₂O₃ with a U, came out at 0.7 to 1.4 times their measured conductivities, but Cr₂O₃ at 3.4 times.", "The heat capacity is 1.51 MJ/(m³ K). In displacements as large as classical thermal motion's, the cubic forces are 31% of the harmonic ones. The strongest bonds set that figure, which says little of a loosely held atom. Over all the modes, most of which carry little heat, the phonons' widths are on average 3.0% of their frequencies, and would be 1.6% without four-phonon scattering. Four-phonon collisions make 20% of the scattering of those that carry the heat.", "Half of the heat is carried by phonons below 54 cm⁻¹, and nine tenths below 91, in a spectrum that reaches 258 and whose widest gap runs from 149 to 192. Half is carried by free paths of over 12 nm, in modes that hold 6.0% of the heat capacity. Half is carried by phonons that are faster than 1.8 km/s, and half by those that live longer than 5.3 ps. These medians follow whichever modes still carry the heat, so more scattering can raise them. Those figures are of the mean over directions. In the worst one, half of the heat is carried by modes that hold 0.55% of the heat capacity, and the carriers' velocities have a median component that way of 0.92 km/s, and their lifetimes a median of 8.7 ps. In the best, those are 3.8%, 1.6 km/s and 5.2 ps.", "By frequency, in steps of 20 cm⁻¹ from zero, the shares of the heat are 12, 19, 28, 23, 12 and 2%, with 5% above 120. By branch, counted from the lowest at each wavevector, the first 6 carry 25, 39, 30, 1, 2 and 0%, and the other 3 together 2%.", "These are the 8 modes with the largest shares of the heat on this mesh of 5,733 wavevectors, each with its number of equivalent wavevectors, its frequency, speed and lifetime, and their joint share: branch 3 at q = (1/21, 0, 0), ×6, 17 cm⁻¹, 3.5 km/s, 31 ps, 1.8%; branch 3 at q = (1/21, 0, 1/13), ×6, 17 cm⁻¹, 3.1 km/s, 37 ps, 1.4%; branch 2 at q = (1/21, 0, 0), ×6, 10 cm⁻¹, 2.1 km/s, 52 ps, 1.1%; branch 1 at q = (0, 1/21, 1/13), ×6, 9 cm⁻¹, 1.8 km/s, 77 ps, 1.0%; branch 3 at q = (0, 0, 1/13), ×2, 10 cm⁻¹, 2.4 km/s, 82 ps, 0.7%; branch 3 at q = (1/21, 1/21, 1/13), ×12, 29 cm⁻¹, 3.3 km/s, 9.9 ps, 0.7%; branch 2 at q = (0, 1/21, 1/13), ×6, 10 cm⁻¹, 1.7 km/s, 48 ps, 0.5%; branch 3 at q = (0, 1/21, 1/13), ×6, 19 cm⁻¹, 3.3 km/s, 13 ps, 0.5%. The modes nearest Γ also stand for the longer waves that the mesh misses, so their shares, and those of the lowest frequencies, depend on the mesh. The four-phonon rates are sampled at random, so the lifetime and share of a mode that is scattered mostly that way can be far off.", "It would be 34% higher without four-phonon scattering, the same with one isotope of each element, and 11% lower by relaxation times, which treat every collision as resisting the flow. Tunnelling between modes gives 3% of it, or 0.06 W/(m K), which is left out of the shares of the heat above. Our own correction for the longest sound waves, which phono3py's mesh samples poorly, gives 3% of the conductivity. In grains of 100 nm, whose walls scatter every phonon, it is 2.09 W/(m K), or 86% as much. That includes 0.06 W/(m K) of tunnelling, which was calculated again with the walls' scattering added to the modes' widths. Of the heat in those grains, tunnelling aside, half is carried below 56 cm⁻¹ and nine tenths below 93, and the lowest three branches carry 94%. With tunnelling, the conductivity within such a grain is 2.94 W/(m K) along a, 2.94 along b and 0.39 along c.", "By the fitted force constants, the lowest optical mode at Γ is 116 cm⁻¹, moving the atoms mostly perpendicular to c, with 100% of its kinetic energy on Br; and the lowest mode of the waves that double the cell, at A, is 22 cm⁻¹, moving the atoms mostly perpendicular to c, with 76% of its kinetic energy on Br and 24% on Ti. Under 40 cm⁻¹ the fit can be off by tens of cm⁻¹, and can hide a weak instability. A mode can be low because its atoms are heavy, so these shares needn't show which atom is held most loosely.", "A separate calculation of its harmonic spectrum, by frozen waves, found no imaginary mode at its own wavevectors.", "The remaining notes are on the crystal's structure and ground state.", "The lowest calculated mixture of competing phases rests on the fitted energy of Ti, with which that metal's compounds are usually off by 0.1 eV for each of its atoms, and seldom by over 0.3. Alloys and other metal-rich compounds of Ti are left out in r²SCAN+U+rVV10, and one of them might lower the mixture.", "In its magnetic order, a distortion strains the crystal by up to 0.4%, which is averaged out in the structure that is given."]}, "run_times": {"this_property": ["Drawing of randomly displaced supercells: 1 s on 4 vCPUs (AMD EPYC).", "r²SCAN+U+rVV10 single point, 70 runs (spin-polarised): from 12 s (18 atoms, 18 k-points) to 33 s (30 atoms, 2×2×2 k-mesh) on 16 vCPUs (AMD EPYC), summing to 22 min.", "r²SCAN+U+rVV10 single point, 26 runs (spin-polarised): from 26 s (18 atoms, 2×2×2 k-mesh) to 42 s (24 atoms, 4 k-points) on 4 vCPUs (AMD EPYC), summing to 14 min.", "PBEsol+U single point, 4 runs (6 atoms, spin-polarised): from 5 s (36 k-points, light settings) to 10 s (60 k-points) on 4 vCPUs (AMD EPYC), summing to 28 s.", "PBEsol+U search for the lowest filling of the orbitals, 2 runs (6 atoms, 16 k-points, spin-polarised, light settings): 4 to 10 s each on 4 vCPUs (AMD EPYC).", "PBEsol+U relaxation (6 atoms, 60 k-points, spin-polarised, 8 steps): 21 s on 4 vCPUs (AMD EPYC).", "PBEsol+U relaxation (6 atoms, 240 k-points, spin-polarised, 2 steps): 6 s on 16 vCPUs (AMD EPYC).", "PBEsol+U single point with band energies (6 atoms, 240 k-points, bands at 104 k-points, spin-polarised): 8 s on 16 vCPUs (AMD EPYC).", "PBEsol+U single point with band energies (6 atoms, 240 k-points, bands at 34 k-points, spin-polarised): 17 s on 4 vCPUs (AMD EPYC).", "PBEsol+U DFPT permittivity and Born charges with their ground state (6 atoms, 48 k-points, further k-points of its own for the field's response, spin-polarised): 22 s on 16 vCPUs (AMD EPYC).", "phono3py and FourPhonon, phonon Boltzmann transport with three-phonon scattering and randomly sampled four-phonon processes, after a fit of force constants to given forces (3 atoms, 5,733 three-phonon q-points): 5.7 min on 16 vCPUs (AMD EPYC).", "Together these used 8.7 vCPU-hours."]}}